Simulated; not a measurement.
{"formula": "Y6As3PS2", "space_group": "C2/m", "property": "orbital make-up of the electronic states", "method": {"name": "r²SCAN, with Löwdin's projections of the states", "program": "our DFT code", "known_error": "In our tests on 61 crystals, our DFT code and VASP agreed within 0.05 eV on a centre and 1 point on a share nine times in ten, but another choice of orbitals often changes a share by 10 to 60% of itself, and typically moves a centre by 0.1 eV, or by 0.3 for an early metal's d and 0.7 for a metal's p."}, "notes": ["Our DFT code projects the states on free atoms' orbitals, made orthogonal by Löwdin's method, and our own script averages over energy, so counts and shares are approximate.", "A shell's centre is the mean energy of the middle 80% of its filled states, over all its element's atoms, and its marks are the means around their 10% and 90% points. Its count includes its share of the bonds, so a formally empty shell has one too.", "Energies are from the Fermi level, and states are counted down to −17 eV. A shell may have gaps between its marks, so its centre is a mean and needn't be a level. Weight in a distant band can pull a mark far out, and the centre too.", "Densities of states are of both spins, and are converged to about 5%, except beside narrow peaks and in dips. Those at the Fermi level are averaged over about 0.1 eV, so beside a steep edge they take in its tail.", "The rest of the states lies in shells that aren't named, such as most elements' outer s, or in no orbital, as between the atoms. Most metals' empty p shells aren't projected on, so their neighbours' counts and shares take in part of that weight.", "The d shell of Y is wide enough to take in part of the neighbours' states, so its weight in the filled states and at the Fermi level can be too high."], "structure": {"cell": {"a": 17.578, "b": 4.036, "c": 8.066, "beta": 103.11}, "sites": [["Y", "4i", 0.1642, 0, 0.5809], ["Y", "4i", 0.1656, 0, 0.0838], ["Y", "4i", 0.5003, 0, 0.2556], ["As", "2a", 0, 0, 0], ["As", "4i", 0.3319, 0, 0.6677], ["P", "2c", 0, 0, 0.5], ["S", "4i", 0.3323, 0, 0.1645]], "relaxed_in": "r²SCAN", "starting_structure": "a calculated one from the Alexandria database"}, "values": {"filled_shells": {"Y 4d": {"electrons_per_atom": 2.0, "centre_eV": null, "lower_mark_eV": null, "upper_mark_eV": -0.9}, "As 4s": {"electrons_per_atom": 1.5, "centre_eV": -11.25, "lower_mark_eV": -11.6, "upper_mark_eV": -10.7}, "As 4p": {"electrons_per_atom": 4.0, "centre_eV": -3.11, "lower_mark_eV": -4.4, "upper_mark_eV": -2.2}, "P 3p": {"electrons_per_atom": 4.0, "centre_eV": -3.22, "lower_mark_eV": -4.4, "upper_mark_eV": -2.2}, "S 3p": {"electrons_per_atom": 4.7, "centre_eV": -5.13, "lower_mark_eV": -5.9, "upper_mark_eV": -3.7}}, "states_at_the_fermi_level_per_eV_per_atom": 0.26, "mean_states_per_eV_per_atom_in_ranges_from_the_fermi_level": {"−1.5 to 0 eV": 0.12, "−0.3 to 0 eV": 0.23, "0 to 0.3 eV": 0.28, "0 to 1.5 eV": 0.43}, "shares_at_the_fermi_level_percent": {"Y 4d": 81, "As 4p": 7, "S 3p": 4, "P 3p": 2, "the rest": 5}, "states_at_the_fermi_level_per_eV_per_atom_of_its_element": {"Y 4d": 0.42, "As 4s": 0.002, "As 4p": 0.077, "P 3p": 0.067, "S 3p": 0.056}}, "ground_state": {"method": "r²SCAN", "program": "our DFT code", "energy_above_hull_meV_per_atom": 10, "magnetic_order": "none"}, "notes_on_the_results": {"notes": ["Part of Y 4d lies far down, among the s bands, which pull its lower mark down to −9.9 eV, and can pull its centre too, which comes out at −3.80 eV, so neither is given as a value.", "Within 1.5 eV of the Fermi level the density of states, per eV and atom and averaged over about 0.1 eV, is highest (0.66) at the upper end of that range. Within 1.5 eV of the Fermi level it is lowest (0.036) at −1.30 eV."]}, "run_times": {"this_property": ["Our DFT code, r²SCAN single point with density of states (12 atoms, 405 k-points, 2,601-point k-mesh for the density of states): 89 s on 16 vCPUs (AMD EPYC)."]}}